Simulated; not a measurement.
{"material": "Fd-3m LaRh₂(111) on P6₃/mmc CuS(0001)", "family": "joints between two conductors", "design": {"substrate": "CuS", "film": "LaRh2", "fit": 1}, "method": "One abrupt interface between two stoichiometric slabs in vacuum, at 0 K, with the film strained to the substrate. Indices are on the axes of each space group's standard setting. Each crystal was relaxed beforehand in r²SCAN+rVV10 in VASP. The learned potential PET-MAD ranked its faces and endings, and with D3 chose the arrangement, and but for magnetic metals and some other magnets set the film's thinning and inner displacements and each slab's far face, which DFT holds as they are. r²SCAN+rVV10 in our DFT code (PAW, 480 eV, dipole correction) relaxed up to 6 Å on each side of the interface, and the same atoms of each slab alone, for up to three pairs of endings. The values are those of the pair with the highest work of separation less the cost of its two cuts, which is the potential's less what the bare slabs gain in DFT.", "check_against_measurements": {"summary": "The works were compared with published values for 30 pairs. The 6 pairs of solid elements, whose values rest on estimated surface energies, were 0.27 J/m² off (root mean square), but the 24 of a metal on a carbide, nitride or boride, mostly measured as liquid drops and then raised by 28% (the median by which the solid metals' calculated surface energies exceed their liquids' measured surface tensions), were 1.3 J/m² too high on average, and their differences hardly beat predicting none (1.15 against 1.26 J/m²). The work functions of 41 faces, nearly all of elements, were 0.31 eV off, and 0.11 eV too low on average. Works between other compounds, and the distance, are unchecked. About a fifth of the library was added after this comparison: most of its magnets, ordered alloys and semimetals, every crystal of over 24 atoms, and those with Pr, Nd or a noble gas.", "properties": {"work of separation": {"bar": "missed, with an error in a change of 1.18 J/m², against a bar of 0.45 and 1.44 for predicting no change", "least_change_taken_as_resolved": "1.45 J/m²"}, "contact potential": {"bar": "missed, with an error in a change of 0.41 eV, against a bar of 0.30 and 0.82 for predicting no change", "least_change_taken_as_resolved": "0.45 eV"}}}, "warnings": ["Nothing tests how far the two crystals would react in time, or whether this interface could be grown. Other faces, endings or oxygen contents can give very different values."], "caution": "Some of these results are doubtful; see the notes after them.", "substrate": {"formula": "CuS", "space_group": "P6_3/mmc", "lattice_lengths_A": [3.755, 3.755, 16.253], "face": "(0001)", "cells_in_the_ending": 1, "outer_planes_before_relaxing": "Cu, S at 0.7 Å, S at 2.8 Å", "on_the_relaxed_bare_face": "each element's outermost atom lies at a depth of 0.0 Å for Cu and 0.2 Å for S", "bare_work_function_eV": 3.74}, "film": {"formula": "LaRh2", "space_group": "Fd-3m", "lattice_lengths_A": [7.628, 7.628, 7.628], "face": "(111)", "cells_in_the_ending": 1, "outer_planes_before_relaxing": "Rh, La at 0.6 Å, Rh₃ at 2.2 Å", "on_the_relaxed_bare_face": "each element's outermost atom lies at a depth of 0.0 Å for Rh and 0.2 Å for La", "note": "The lattice lengths are the unstrained crystal's, and the bare levels the strained film's.", "bare_work_function_eV": 2.96}, "fit": "4 cells of LaRh₂(111) on 9 of CuS(0001), with [1-10] along [11-20], in 109.9 Å² and 180 atoms; the film is strained by +4.4% and +4.4% in the plane and −3.9% along its normal", "values": {"work_of_separation_J_per_m2": 2.85, "shortest_distance_across_A": 2.23, "contact_potential_eV": -0.79}, "standard_errors": {}, "definitions": {"work_of_separation_J_per_m2": "The energy to part the interface into two relaxed slabs, with the film still strained.", "shortest_distance_across_A": "The shortest distance between an atom of the substrate and one of the film.", "contact_potential_eV": "The film's work function less the substrate's, on the bare faces that join."}, "search": ["the learned potential PET-MAD, with D3's dispersion, relaxed 64 placings of 4 pairs of endings, and has a work of separation of 2.97 J/m² for this one", "CuS ends, before relaxing and in one cell of its face, in Cu, S at 0.7 Å, S at 2.8 Å", "LaRh₂ ends, before relaxing and in one cell of its face, in Rh, La at 0.6 Å, Rh₃ at 2.2 Å"], "other_endings": ["in the same DFT with CuS ending in CuS, Cu at 2.3 Å, which ranks 0.54 J/m² behind: contact potential −2.68 eV and work of separation 2.30 J/m², with a bare work function of 5.64 eV for CuS and Rh–S nearest across (its joined cell's furthest atom, of Cu, moved 1.51 Å; less sure, for a rearranged joined cell)", "in the same DFT with CuS ending in CuS, Cu at 2.3 Å and LaRh₂ ending in La, Rh₃ at 1.7 Å, which ranks 0.91 J/m² behind: contact potential −3.62 eV and work of separation 1.87 J/m², with a bare work function of 5.64 eV for CuS, a bare work function of 2.02 eV for LaRh₂ and Rh–Cu nearest across (its joined cell's furthest atom, of Cu, moved 2.27 Å; less sure, for a rearranged joined cell and the start of a reaction or of mixing)"], "bonding": "shortest distance across 2.23 Å (Rh–S, the film's atom first); contacts within 1.17 times their covalent radii and 0.7 Å of both atoms' shortest: Rh–S 5.5 per nm² at 2.23–2.49 Å, Rh–Cu 3.6 per nm² at 2.53–2.84 Å, La–S 8.2 per nm² at 2.67–3.17 Å, La–Cu 6.4 per nm² at 2.96–3.23 Å", "structure": {"cell_A": [[11.265, 0.0, 0.0], [-5.632, 9.756, 0.0], [0.0, 0.0, 40.96]], "symbols": "Cu S Cu S S Cu Cu S Cu S S Cu Cu S Cu S S Cu Cu S Cu S S Cu Cu S Cu S S Cu Cu S Cu S S Cu Cu S Cu S S Cu Cu S Cu S S Cu Cu S Cu S S Cu Cu S Cu S S Cu Cu S Cu S S Cu Cu S Cu S S Cu Cu S Cu S S Cu Cu S Cu S S Cu Cu S Cu S S Cu Cu S Cu S S Cu Cu S Cu S S Cu Cu S Cu S S Cu La Rh Rh Rh La Rh La Rh Rh Rh La Rh La Rh Rh Rh La Rh La Rh Rh Rh La Rh La Rh Rh Rh La Rh La Rh Rh Rh La Rh La Rh Rh Rh La Rh La Rh Rh Rh La Rh La Rh Rh Rh La Rh La Rh Rh Rh La Rh La Rh Rh Rh La Rh La Rh Rh Rh La Rh", "substrate_atoms": 108, "positions_from_the_learned_potential_A": [[-0.01, 2.16, 6.63], [1.87, 1.08, 6.65], [1.88, 1.08, 8.92], [5.63, 9.75, 9.67], [0.0, 0.0, 11.76], [0.0, 2.17, 12.46], [1.88, 1.08, 14.78], [0.0, 2.17, 14.78], [0.01, 2.18, 17.19], [-5.59, 9.75, 17.83], [-0.16, 2.28, 20.53], [1.89, 3.22, 20.08], [-1.88, 5.42, 6.63], [-0.01, 4.33, 6.65], [0.0, 4.33, 8.92], [9.39, 3.25, 9.67], [-1.88, 3.25, 11.76], [-1.88, 5.42, 12.46], [0.0, 4.34, 14.78], [-1.88, 5.42, 14.78], [-1.85, 5.4, 17.19], [-1.86, 3.24, 17.66], [-1.85, 5.19, 20.53], [-0.01, 6.5, 20.07], [-3.76, 8.67, 6.63], [-1.88, 7.58, 6.65], [-1.87, 7.58, 8.92], [7.51, 6.5, 9.67], [-3.76, 6.5, 11.76], [-3.76, 8.67, 12.46], [-1.88, 7.59, 14.78], [-3.76, 8.67, 14.78], [-3.74, 8.66, 17.19], [-3.72, 6.52, 17.83], [-3.65, 8.71, 21.09], [-1.85, 9.76, 19.96], [3.75, 2.16, 6.63], [5.63, 1.08, 6.65], [5.64, 1.08, 8.92], [-1.88, 9.75, 9.67], [3.76, -0.0, 11.76], [3.76, 2.17, 12.46], [5.63, 1.08, 14.78], [3.76, 2.17, 14.78], [3.78, 2.17, 17.19], [-1.85, 9.75, 17.78], [3.8, 2.09, 21.09], [5.68, 3.2, 20.07], [1.87, 5.42, 6.63], [3.75, 4.33, 6.65], [3.76, 4.33, 8.92], [1.88, 3.25, 9.67], [1.88, 3.25, 11.76], [1.88, 5.42, 12.46], [3.76, 4.34, 14.78], [1.88, 5.42, 14.78], [1.85, 5.39, 17.15], [1.91, 3.23, 17.83], [1.95, 5.44, 20.61], [3.8, 6.5, 19.76], [-0.01, 8.67, 6.63], [1.87, 7.58, 6.65], [1.88, 7.58, 8.92], [0.0, 6.5, 9.67], [0.0, 6.5, 11.76], [0.0, 8.67, 12.46], [1.88, 7.59, 14.78], [0.0, 8.67, 14.78], [0.04, 8.66, 17.19], [0.02, 6.51, 17.82], [-0.03, 8.71, 21.08], [7.52, 0.03, 20.07], [7.5, 2.16, 6.63], [9.38, 1.08, 6.65], [9.39, 1.08, 8.92], [1.88, 9.75, 9.67], [7.51, -0.0, 11.76], [7.51, 2.17, 12.46], [9.39, 1.08, 14.78], [7.51, 2.17, 14.78], [7.55, 2.17, 17.18], [1.89, 9.75, 17.82], [7.74, 2.28, 20.53], [-1.85, 3.24, 21.96], [5.63, 5.42, 6.63], [7.5, 4.33, 6.65], [7.51, 4.33, 8.92], [5.63, 3.25, 9.67], [5.63, 3.25, 11.76], [5.63, 5.42, 12.46], [7.51, 4.34, 14.78], [5.63, 5.42, 14.78], [5.71, 5.39, 17.15], [5.65, 3.23, 17.82], [5.64, 5.43, 20.61], [-3.69, 6.5, 20.08], [3.75, 8.67, 6.63], [5.63, 7.58, 6.65], [5.64, 7.58, 8.92], [3.76, 6.5, 9.67], [3.76, 6.5, 11.76], [3.76, 8.67, 12.46], [5.63, 7.59, 14.78], [3.76, 8.67, 14.78], [3.79, 8.73, 17.16], [3.78, 6.5, 17.6], [3.79, 8.63, 20.62], [0.05, 0.03, 20.08], [1.02, 8.14, 34.33], [-3.24, 5.68, 32.99], [-1.81, 8.17, 32.99], [-0.38, 5.69, 32.99], [1.0, 8.14, 31.2], [-1.82, 6.51, 30.96], [3.81, 0.0, 30.44], [-0.4, 7.32, 28.79], [6.64, 0.01, 28.78], [-3.22, 7.33, 28.78], [3.82, 0.01, 27.15], [1.01, 8.13, 26.69], [-1.82, 6.51, 26.11], [2.4, 8.93, 24.56], [1.01, 6.52, 24.56], [-0.41, 8.94, 24.6], [-1.83, 6.72, 22.72], [3.82, 9.71, 22.57], [-4.61, 8.14, 34.33], [2.39, 5.68, 32.99], [3.83, 8.17, 32.99], [5.26, 5.69, 32.99], [-4.63, 8.14, 31.2], [3.82, 6.51, 30.96], [9.45, 0.0, 30.44], [5.24, 7.32, 28.79], [1.01, 0.01, 28.78], [2.41, 7.33, 28.78], [9.45, 0.0, 27.1], [-4.65, 8.13, 26.69], [3.82, 6.51, 26.13], [-3.22, 8.95, 24.61], [6.61, 6.52, 24.56], [5.23, 8.92, 24.55], [3.82, 6.5, 22.71], [-1.83, 9.75, 22.55], [3.84, 3.26, 34.33], [-0.43, 0.8, 32.99], [1.01, 3.29, 32.99], [2.44, 0.81, 32.99], [3.81, 3.26, 31.2], [1.0, 1.63, 30.96], [1.0, 4.88, 30.44], [2.42, 2.44, 28.79], [3.82, 4.89, 28.78], [-0.41, 2.45, 28.78], [1.0, 4.89, 27.1], [3.81, 3.27, 26.69], [0.99, 1.64, 26.11], [5.21, 4.07, 24.56], [3.82, 1.62, 24.6], [2.44, 4.07, 24.55], [1.19, 1.52, 22.71], [6.6, 4.91, 22.57], [-1.8, 3.26, 34.33], [5.21, 0.8, 32.99], [6.64, 3.29, 32.99], [8.07, 0.81, 32.99], [-1.82, 3.26, 31.2], [6.63, 1.63, 30.96], [6.63, 4.88, 30.44], [8.05, 2.44, 28.79], [-1.81, 4.89, 28.78], [5.23, 2.45, 28.78], [6.63, 4.89, 27.1], [-1.81, 3.26, 26.67], [6.64, 1.64, 26.11], [-0.5, 4.02, 24.44], [9.44, 1.72, 24.44], [8.12, 4.01, 24.44], [6.42, 1.51, 22.72], [1.04, 4.9, 22.58]], "relaxed_positions_A": [[-0.01, 2.16, 6.63], [1.87, 1.08, 6.65], [1.88, 1.08, 8.92], [5.63, 9.75, 9.67], [0.0, 0.0, 11.76], [0.0, 2.17, 12.46], [1.88, 1.08, 14.78], [0.0, 2.17, 14.78], [0.02, 2.17, 17.21], [-5.59, 9.75, 17.91], [-0.17, 2.28, 20.62], [1.85, 3.27, 20.17], [-1.88, 5.42, 6.63], [-0.01, 4.33, 6.65], [0.0, 4.33, 8.92], [9.39, 3.25, 9.67], [-1.88, 3.25, 11.76], [-1.88, 5.42, 12.46], [0.0, 4.34, 14.78], [-1.88, 5.42, 14.78], [-1.86, 5.41, 17.2], [-1.86, 3.25, 17.71], [-1.85, 5.19, 20.59], [-0.02, 6.49, 20.13], [-3.76, 8.67, 6.63], [-1.88, 7.58, 6.65], [-1.87, 7.58, 8.92], [7.51, 6.5, 9.67], [-3.76, 6.5, 11.76], [-3.76, 8.67, 12.46], [-1.88, 7.59, 14.78], [-3.76, 8.67, 14.78], [-3.75, 8.66, 17.19], [-3.73, 6.52, 17.9], [-3.63, 8.72, 21.11], [-1.86, 9.76, 19.95], [3.75, 2.16, 6.63], [5.63, 1.08, 6.65], [5.64, 1.08, 8.92], [-1.88, 9.75, 9.67], [3.76, 0.0, 11.76], [3.76, 2.17, 12.46], [5.63, 1.08, 14.78], [3.76, 2.17, 14.78], [3.77, 2.18, 17.19], [-1.86, 9.75, 17.79], [3.8, 2.06, 21.1], [5.69, 3.24, 20.16], [1.87, 5.42, 6.63], [3.75, 4.33, 6.65], [3.76, 4.33, 8.92], [1.88, 3.25, 9.67], [1.88, 3.25, 11.76], [1.88, 5.42, 12.46], [3.76, 4.34, 14.78], [1.88, 5.42, 14.78], [1.84, 5.38, 17.18], [1.91, 3.24, 17.91], [1.94, 5.48, 20.67], [3.77, 6.51, 19.78], [-0.01, 8.67, 6.63], [1.87, 7.58, 6.65], [1.88, 7.58, 8.92], [0.0, 6.5, 9.67], [0.0, 6.5, 11.76], [0.0, 8.67, 12.46], [1.88, 7.59, 14.78], [0.0, 8.67, 14.78], [0.03, 8.66, 17.17], [0.01, 6.52, 17.88], [-0.06, 8.72, 21.09], [7.52, 0.05, 20.13], [7.5, 2.16, 6.63], [9.38, 1.08, 6.65], [9.39, 1.08, 8.92], [1.88, 9.75, 9.67], [7.51, 0.0, 11.76], [7.51, 2.17, 12.46], [9.39, 1.08, 14.78], [7.51, 2.17, 14.78], [7.54, 2.18, 17.19], [1.87, 9.76, 17.88], [7.74, 2.29, 20.59], [-1.84, 3.25, 22.06], [5.63, 5.42, 6.63], [7.5, 4.33, 6.65], [7.51, 4.33, 8.92], [5.63, 3.25, 9.67], [5.63, 3.25, 11.76], [5.63, 5.42, 12.46], [7.51, 4.34, 14.78], [5.63, 5.42, 14.78], [5.71, 5.39, 17.2], [5.64, 3.24, 17.9], [5.6, 5.45, 20.67], [-3.7, 6.48, 20.16], [3.75, 8.67, 6.63], [5.63, 7.58, 6.65], [5.64, 7.58, 8.92], [3.76, 6.5, 9.67], [3.76, 6.5, 11.76], [3.76, 8.67, 12.46], [5.63, 7.59, 14.78], [3.76, 8.67, 14.78], [3.78, 8.74, 17.18], [3.77, 6.51, 17.63], [3.75, 8.61, 20.67], [-0.02, 0.04, 20.17], [1.03, 8.12, 34.31], [-3.23, 5.66, 32.98], [-1.8, 8.14, 32.98], [-0.37, 5.66, 32.98], [1.01, 8.11, 31.19], [-1.81, 6.49, 30.95], [3.82, -0.02, 30.43], [-0.39, 7.3, 28.78], [6.65, -0.01, 28.77], [-3.21, 7.3, 28.77], [3.83, -0.02, 27.12], [0.99, 8.13, 26.67], [-1.8, 6.48, 26.12], [2.43, 8.87, 24.55], [1.06, 6.51, 24.55], [-0.37, 8.91, 24.59], [-1.83, 6.72, 22.78], [3.86, 9.78, 22.57], [-4.6, 8.12, 34.31], [2.4, 5.66, 32.98], [3.84, 8.14, 32.98], [5.26, 5.66, 32.98], [-4.63, 8.11, 31.19], [3.83, 6.49, 30.95], [9.46, -0.02, 30.43], [5.25, 7.3, 28.78], [1.01, -0.01, 28.77], [2.42, 7.3, 28.77], [9.45, -0.04, 27.1], [-4.63, 8.14, 26.68], [3.84, 6.48, 26.13], [-3.23, 8.9, 24.6], [6.6, 6.52, 24.55], [5.25, 8.87, 24.54], [3.79, 6.5, 22.75], [-1.82, 9.75, 22.48], [3.85, 3.24, 34.31], [-0.42, 0.78, 32.98], [1.02, 3.27, 32.98], [2.45, 0.79, 32.98], [3.82, 3.23, 31.19], [1.01, 1.61, 30.95], [1.01, 4.86, 30.43], [2.43, 2.42, 28.78], [3.83, 4.86, 28.77], [-0.4, 2.43, 28.77], [1.03, 4.88, 27.1], [3.8, 3.23, 26.68], [1.0, 1.62, 26.12], [5.19, 4.08, 24.55], [3.84, 1.64, 24.6], [2.47, 4.07, 24.55], [1.19, 1.5, 22.78], [6.64, 4.87, 22.56], [-1.79, 3.24, 34.31], [5.22, 0.78, 32.98], [6.65, 3.27, 32.98], [8.08, 0.79, 32.98], [-1.81, 3.23, 31.19], [6.64, 1.61, 30.95], [6.64, 4.86, 30.43], [8.06, 2.42, 28.78], [-1.8, 4.86, 28.77], [5.23, 2.43, 28.77], [6.62, 4.88, 27.1], [-1.81, 3.24, 26.67], [6.66, 1.61, 26.12], [-0.52, 4.01, 24.45], [9.43, 1.73, 24.45], [8.13, 4.0, 24.44], [6.43, 1.51, 22.78], [0.99, 4.81, 22.57]], "largest_force_eV_per_A": 0.027}, "notes_on_the_results": {"warnings": ["The joined cell has rearranged, moving an atom of Cu in CuS by 2.6 Å, and another search could end elsewhere."]}, "run_times": ["structure search with the learned potential PET-MAD and D3 (180 atoms): 411 s on 16 vCPUs (AMD EPYC).", "r²SCAN+rVV10 relaxation of a slab in our DFT code, 4 runs (108 to 180 atoms): 132 to 1,282 s each on 16 vCPUs (Intel Xeon).", "r²SCAN+rVV10 single point of a slab in our DFT code, 2 runs (180 atoms): 299 to 416 s each on 60 vCPUs (Intel Xeon).", "r²SCAN+rVV10 single point of a slab in our DFT code, 2 runs (108 atoms): 223 to 415 s each on 16 vCPUs (Intel Xeon).", "r²SCAN+rVV10 relaxation of a slab in our DFT code, 2 runs (72 to 180 atoms): 1,041 to 8,313 s each on 16 vCPUs (Intel Xeon).", "r²SCAN+rVV10 single point of a slab in our DFT code, 2 runs (72 atoms): 641 to 699 s each on 16 vCPUs (AMD EPYC, Intel Xeon).", "r²SCAN+rVV10 single point of a slab in our DFT code (180 atoms): 1,998 s on 60 vCPUs (Intel Xeon).", "r²SCAN+rVV10 relaxation of a slab in our DFT code (72 atoms): 487 s on 16 vCPUs (AMD EPYC)."]}